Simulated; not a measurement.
{"formula": "Zn3BeS4", "space_group": "P-43m", "property": "Pockels effect", "method": {"name": "r²SCAN perturbation theory for χ⁽²⁾, the Raman tensors, the Born charges and the vibrations at Γ, in a clamped cell at 0 K and at low optical frequency", "program": "The DFT code, with our own scripts for combining those by Veithen, Gonze and Ghosez's formula", "known_error": "In our tests on ten bulk crystals with gaps over 1.5 eV in r²SCAN, a main entry was typically 16% from the measured one and 0.6 to 1.3 times it, but three or four times off against films of AlN and GaN, and other entries were rougher."}, "notes": ["r is in Voigt's notation, with x, y and z along a, b and c. Symmetry gives the entries that aren't listed, and all change sign in the inverted crystal.", "Each largest value is over all polarisations of the light and directions of the field. The field's sense, which isn't given, is the one that makes r positive, and its parts' signs follow that.", "A field E changes the refractive index n by −n³rE/2.", "A direction in square brackets is a lattice vector's.", "The remaining notes are on the crystal's structure and ground state.", "The gap in r²SCAN is typically 20 to 30% too narrow, by our tests."], "values": {"largest_r_pm_per_V": 1.39, "largest_n3r_pm_per_V": 17.1, "largest_n3r_over_the_permittivity_along_the_field_pm_per_V": 2.06, "of_the_largest_r": {"light_polarised": "along [111]", "field": "along [111]", "electrons_part_pm_per_V": 1.14, "ions_part_pm_per_V": 0.26, "clamped_permittivity_along_the_field": 8.29, "vibrations_that_give_most": [{"frequency_cm-1": 258, "part_pm_per_V": 0.32, "kinetic_energy": "53% on Zn and 45% on S"}, {"frequency_cm-1": 131, "part_pm_per_V": 0.22, "kinetic_energy": "71% on Zn and 23% on S"}, {"frequency_cm-1": 490, "part_pm_per_V": -0.14, "kinetic_energy": "89% on Be"}]}, "r_pm_per_V": {"r41": -1.21}, "electrons_parts_pm_per_V": {"r41": -0.99}, "ions_parts_pm_per_V": {"r41": -0.22}, "refractive_index": 2.306}, "structure": {"cell": {"a": 5.26}, "sites": [["Zn", "3c", 0, 0.5, 0.5], ["Be", "1a", 0, 0, 0], ["S", "4e", 0.2356, 0.2356, 0.2356]], "relaxed_in": "r²SCAN", "starting_structure": "a calculated one from the Alexandria database"}, "ground_state": {"method": "r²SCAN", "program": "dft", "energy_above_hull_meV_per_atom": 20, "magnetic_order": "none"}, "notes_on_the_results": {"notes": ["The electrons' response keeps r²SCAN's own gap, which is about 3.4 eV on its k-mesh, though a mesh can miss the band edges. The cell is clamped, as above its acoustic resonances, so the part that a piezoelectric strain adds is left out.", "The product n³r is largest for about the same light and field as r.", "The ratio of n³r to the clamped permittivity along the field is largest for about the same light and field as r."]}, "run_times": {"this_property": ["r²SCAN DFPT Raman tensors and χ⁽²⁾ with their ground state (8 atoms, 3×3×3 k-mesh, 5×5×5 k-mesh for the density and further k-points of its own for the field's response): 24 s on 16 vCPUs (Intel Xeon).", "r²SCAN DFPT Γ-point phonons, permittivity and Born charges with their ground state (8 atoms, 54 k-points, further k-points of its own for the field's response): 73 s on 4 vCPUs (Intel Xeon).", "Together these used 11 vCPU-minutes."]}}